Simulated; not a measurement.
{"formula": "PdPt2Bi", "space_group": "Imma", "property": "electric field gradients and quadrupole couplings", "method": {"name": "r²SCAN", "program": "our DFT code", "known_error": "These runs use's own PAW data, which differ from the ground state's."}, "notes": ["Spin–orbit coupling is left out, which can move the gradients at and beside Pt and Bi. In our tests it moved some heavy elements' by next to nothing, and Bi's in Bi₂Se₃ by over half.", "We haven't compared a gradient at Pt with measurement, so the known error doesn't cover it."], "caution": "Some of these results are doubtful; see the notes after them.", "values": {"sites": {"Pd": {"Vzz_1e21_V_per_m2": 5.51, "asymmetry": 0.51, "isotope": "105Pd", "quadrupole_coupling_size_MHz": 87.9, "highest_NQR_line_MHz": 25.2}, "Pt": {"Vzz_1e21_V_per_m2": -18.5, "asymmetry": 0.69}, "Bi": {"Vzz_1e21_V_per_m2": -12.5, "asymmetry": 0.95, "Vzz_axis": "along a (towards a neighbouring Pd)", "isotope": "209Bi", "quadrupole_coupling_size_MHz": 128, "highest_NQR_line_MHz": 19.7}}}, "structure": {"cell": {"a": 5.573, "b": 6.944, "c": 7.402}, "sites": [["Pd", "4e", 0, 0.25, 0.0137], ["Pt", "8g", 0.25, 0.5406, 0.25], ["Bi", "4e", 0, 0.25, 0.4392]], "relaxed_in": "r²SCAN", "starting_structure": "a calculated one from the Alexandria database"}, "ground_state": {"method": "r²SCAN", "program": "our DFT code", "energy_above_hull_meV_per_atom": 99, "magnetic_order": "none"}, "notes_on_the_results": {"notes": ["The gradients are for atoms at rest. Vzz is the tensor's principal value of largest size. A coupling is the size of eQVzz/h, for the isotope's tabulated quadrupole moment Q (Stone, IAEA, INDC(NDS)-0833, 2021, and for Bi arXiv:2503.19488).", "By Löwdin's projections in our DFT code, Bi's p orbital along the axis of Vzz holds 0.99 electrons, and the two across it 0.97 each on average. These counts move charge from anions to cations, so they compare only between sites with like neighbours, and to about 0.03 electron. In our tests an imbalance of under 0.2 electron followed the gradient poorly.", "The gradient at Pd and Pt is what is left of large parts that cancel. In our repeats of gradients over 0.3 × 10²¹ V/m² that passed our other checks, our DFT code's and VASP's sizes differed by over a quarter at 3 of 36 sites of Pd.", "At Pd and Pt, a coarser mesh of k-points may change the gradient by up to a quarter, or by 0.04 × 10²¹ V/m² where it is small.", "Where the asymmetry is near 1, Vzz's sign and axis say little."]}, "run_times": {"this_property": ["Our DFT code, r²SCAN single point with electric field gradients (8 atoms, 2,916 k-points): 1.7 min on 4 vCPUs (Intel Xeon).", "Our DFT code, r²SCAN single point with electric field gradients on a coarser k-mesh as a check (8 atoms, 1,372 k-points): 60 s on 4 vCPUs (Intel Xeon).", "Our DFT code, r²SCAN single point (8 atoms, 640 k-points): 40 s on 4 vCPUs (Intel Xeon).", "Together these used 14 vCPU-minutes."]}}